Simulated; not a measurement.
{"formula": "Pb2TiO4", "space_group": "Pnma", "property": "Bader charges", "method": {"name": "r²SCAN, with Bader's analysis of the density", "program": "our DFT code", "known_error": "In our tests on over 100 crystals, our DFT code's and VASP's mean charges of an element differed by 0.01 e in the median, and by about 0.3 e at most, in perchlorates, where our DFT code's match a calculation with all the electrons."}, "notes": ["A Bader charge is not an oxidation state: in a salt it's usually smaller, and in an alloy it also counts how the atoms share the space.", "Our own script averages the atoms' charges, and gives any maximum of the density on a bond between two like atoms of a non-metal or metalloid to those atoms.", "The values leave out spin–orbit coupling.", "The remaining notes are on the crystal's structure and ground state.", "The gap in r²SCAN is typically 20 to 30% too narrow, by our tests.", "With spin–orbit coupling a gap in r²SCAN is usually too narrow, so it needn't be nearer the real one than the gap without."], "caution": "The crystal's structure or ground state is in some doubt; see the notes after the results.", "values": {"mean_charges_e": {"Pb": 1.41, "Ti": 2.16, "O": -1.25}, "mean_basin_volumes_Å3": {"Pb": 23.4, "Ti": 8.8, "O": 17.2}}, "structure": {"cell": {"a": 11.866, "b": 7.437, "c": 5.643}, "sites": [["Pb", "4a", 0, 0, 0], ["Pb", "4c", 0.2194, 0.25, 0.4924], ["Ti", "4c", 0.4015, 0.25, 0.9314], ["O", "4c", 0.0416, 0.25, 0.708], ["O", "4c", 0.4111, 0.25, 0.2548], ["O", "8d", 0.1672, 0.5589, 0.2909]], "relaxed_in": "r²SCAN", "starting_structure": "a calculated one from the Alexandria database"}, "ground_state": {"method": "r²SCAN", "program": "our DFT code", "energy_above_hull_meV_per_atom": 104, "magnetic_order": "none"}, "notes_on_the_results": {"notes": ["The remaining notes are on the crystal's structure and ground state.", "Another structure of this formula, one built by analogy in space group P4_2/mbc, lies 84 meV per atom below the crystal."]}, "run_times": {"this_property": ["Our DFT code, r²SCAN single point with Bader charges (28 atoms, 80 k-points): 16 s on 16 vCPUs (AMD EPYC)."]}}